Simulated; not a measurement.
{"formula": "YNiIr2Al4", "space_group": "R-3m", "property": "relaxed structure and formation energy", "method": {"name": "r²SCAN", "program": "dft", "known_error": "On alloys and other crystals with few anions or none in our tests, it missed measured formation enthalpies by 0.05 eV per atom and volumes by 1.5% on average. Its competing phases and elements may have used any of our builds. Put on one zero, their energies agreed within 0.13 meV per atom in nine of ten, but about one magnetic run in fifty ended in another state."}, "notes": ["A learned potential took the relaxation's first steps, and DFT finished it. No distortion of lower symmetry was looked for, except any that an order of spins or orbitals brings, so the crystal may be unstable against one.", "The values with spin–orbit coupling rest on a further run, with no atom moved. All the others leave it out.", "The hull is built from a list of measured and predicted phases of these elements, in the same method. Most of those were relaxed by a learned potential and then loosely by DFT, which in a few left the potential's cell as it was.", "In our tests the cohesive energies of 22 transition metals missed by 0.4 eV per atom on average, and a compound carries its elements' errors in proportion.", "The states at the Fermi level are averaged over about 0.1 eV.", "A label such as Al1 counts that element's sites, in the structure's order.", "The formation energy is relative to hcp Y (ferromagnetic in r²SCAN, unlike the real metal; the moments lower that metal by about 40 meV per Y atom), ferromagnetic fcc Ni, fcc Ir and fcc Al.", "Our list of phases has no other structure of this formula, so none was compared."], "values": {"formation_energy_eV_per_atom": -0.815, "energy_above_hull_meV_per_atom": 98, "cohesive_energy_eV_per_atom": 5.49, "band_gap_eV": 0.0, "states_at_fermi_level_per_eV_per_atom": 0.49, "unenhanced_sommerfeld_coefficient_mJ_per_K2_per_mol_of_atoms": 1.14, "density_g_per_cm3": 8.26, "volume_Å3_per_atom": 16.08, "magnetic_order": "none", "formation_energy_with_spin_orbit_eV_per_atom": -0.805, "band_gap_with_spin_orbit_eV": 0.0, "states_at_fermi_level_with_spin_orbit_per_eV_per_atom": 0.47, "dimensions_of_bonding": 3, "is_polar": false, "nearest_neighbours_Å": {"Ni–Al": 2.42, "Ir–Al": 2.51, "Y–Al": 3.04}, "neighbours": {"Y": "8 Al (6 at 3.04 and 2 at 3.43 Å) and 6 Ir at 3.52 Å", "Ni": "8 Al (2 at 2.42 and 6 at 2.55 Å) [cube]", "Ir": "7 Al (3 at 2.51, 1 at 2.55 and 3 at 2.56 Å), 3 Ni at 2.95 Å and 3 Y at 3.52 Å", "Al1": "3 Ni at 2.55 Å, 4 Ir (1 at 2.55 and 3 at 2.56 Å), 6 Al (3 at 2.88 and 3 at 2.94 Å) and 1 Y at 3.43 Å", "Al2": "1 Ni at 2.42 Å, 3 Ir at 2.51 Å, 3 Al at 2.88 Å and 3 Y at 3.04 Å"}, "lowest_mixture_of_other_formulas": [{"formula": "Y2Ir3Al9", "space_group": "Cmcm", "share_of_atoms": 0.292, "formation_energy_eV_per_atom": -0.941, "structure_is_from": "the Materials Project"}, {"formula": "NiAl", "space_group": "Pm-3m", "share_of_atoms": 0.25, "formation_energy_eV_per_atom": -0.676, "structure_is_from": "the Materials Project"}, {"formula": "YIrAl", "space_group": "Pnma", "share_of_atoms": 0.25, "formation_energy_eV_per_atom": -1.014, "structure_is_by_analogy": true}, {"formula": "IrAl", "space_group": "Pm-3m", "share_of_atoms": 0.208, "formation_energy_eV_per_atom": -1.037, "structure_is_from": "the Materials Project"}], "energy_above_that_mixture_meV_per_atom": 98}, "structure": {"cell": {"a": 4.167, "c": 25.672}, "sites": [["Y", "3a", 0, 0, 0], ["Ni", "3b", 0, 0, 0.5], ["Ir", "6c", 0, 0, 0.2332], ["Al", "6c", 0, 0, 0.1338], ["Al", "6c", 0, 0, 0.4058]], "relaxed_in": "r²SCAN", "before_relaxation": {"source": "a calculated one from the Alexandria database", "space_group": "R-3m", "cell": {"a": 4.202, "c": 25.677}, "sites": [["Y", "3a", 0, 0, 0], ["Ni", "3b", 0, 0, 0.5], ["Ir", "6c", 0, 0, 0.234], ["Al", "6c", 0, 0, 0.1336], ["Al", "6c", 0, 0, 0.4049]]}}, "notes_on_the_results": {"notes": ["No lower state came from starting with parallel or opposed spins."]}, "run_times": {"relaxation_and_ground_state": ["The learned potential PET-OMat, first guess at the structure, which DFT may not use (8 atoms): 9 s on 4 vCPUs (AMD EPYC).", "r²SCAN single point, 7 runs (8 atoms): from 8 s (338 k-points, light settings) to 15 s (722 k-points) on 4 vCPUs (Intel Xeon), summing to 83 s.", "r²SCAN single point, 2 runs (16 atoms, spin-polarised, light settings): 12 s (169 k-points) and 36 s (196 k-points) on 16 vCPUs (Intel Xeon).", "r²SCAN relaxation (8 atoms, 392 k-points, 6 steps): 10 s on 16 vCPUs (Intel Xeon).", "r²SCAN single point with band energies (8 atoms, 432 k-points, bands at 208 k-points): 10 s on 16 vCPUs (Intel Xeon).", "r²SCAN single point with density of states (8 atoms, 196 k-points, 1,568-point k-mesh for the density of states): 16 s on 4 vCPUs (Intel Xeon).", "r²SCAN+SOC single point with density of states (8 atoms, 196 k-points, 1,568-point k-mesh for the density of states): 28 s on 16 vCPUs (Intel Xeon).", "Together these used 33 vCPU-minutes."]}}